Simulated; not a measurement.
{"formula": "Hf3PdPt2ZnIn2", "space_group": "Amm2", "property": "Bader charges", "method": {"name": "r²SCAN, with Bader's analysis of the density", "program": "our DFT code", "known_error": "In our tests on over 100 crystals, our DFT code's and VASP's mean charges of an element differed by 0.01 e in the median, and by about 0.3 e at most, in perchlorates, where our DFT code's match a calculation with all the electrons."}, "notes": ["A Bader charge is not an oxidation state: in a salt it's usually smaller, and in an alloy it also counts how the atoms share the space.", "Our own script averages the atoms' charges, and gives any maximum of the density on a bond between two like atoms of a non-metal or metalloid to those atoms.", "Electrons between the atoms, as in an electride, count as an atom's unless the density has a maximum there.", "The values leave out spin–orbit coupling."], "structure": {"cell": {"a": 3.432, "b": 12.951, "c": 7.441}, "sites": [["Hf", "2a", 0, 0, 0], ["Hf", "4d", 0, 0.1911, 0.3752], ["Pd", "2a", 0, 0, 0.5635], ["Pt", "4e", 0.5, 0.1654, 0.0887], ["Zn", "2b", 0.5, 0, 0.3083], ["In", "4e", 0.5, 0.1319, 0.719]], "relaxed_in": "r²SCAN", "starting_structure": "a calculated one from the Open Quantum Materials Database"}, "values": {"mean_charges_e": {"Hf": 1.75, "Pd": -1.22, "Pt": -2.02, "Zn": -0.05, "In": 0.04}, "mean_basin_volumes_Å3": {"Hf": 14.1, "Pd": 20.1, "Pt": 25.0, "Zn": 14.3, "In": 19.3}}, "ground_state": {"method": "r²SCAN", "program": "our DFT code", "energy_above_hull_meV_per_atom": 0, "magnetic_order": "none"}, "run_times": {"this_property": ["Our DFT code, r²SCAN single point with Bader charges (9 atoms, 540 k-points): 1.9 min on 4 vCPUs (Intel Xeon)."]}}